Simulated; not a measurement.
{"molecule": "POBr2", "what": "The cross section and rate for the ionisation of dibromooxophosphorus by electrons, with its polarisability, in the gas", "formula": "Br2OP", "about": "Each species is calculated as one molecule in vacuum, in its lowest form found. Molecules are chosen to fill series, and some have never been made.", "series": ["The ions of MOBr2, in the gas", "The ions of P(O)X2, in the gas", "The ions of POBrₙ, in the gas"], "method": {"structure": "The lowest form found of the neutral, a doublet, from starts that the learned potential OrbMol-v2 proposed. It was relaxed in ωB97X-D3(BJ), in PySCF.", "cross_section": "The binary-encounter-Bethe (BEB) model of Kim and Rudd (Phys. Rev. A 50, 3954), a formula with no fitted constant, on the binding and kinetic energies of Hartree–Fock orbitals from PySCF 2.15.1. Those are in def2-TZVP. The level with the largest share (91%) of the orbital that ωB97X-D3(BJ)'s ion lacks is moved to ωB97M-V's vertical ionisation energy, as is any that lies above that, and the others keep Hartree–Fock's energies, which are often too deep. The rates depend strongly on those levels, so they're rougher than the peak. It's the total over all the ions that a collision gives, but leaves out excitation followed by autoionisation. Orbitals of like energies are listed together. Atoms beyond Ne have that basis uncontracted, and SBKJC core potentials, after Huo and Kim (Chem. Phys. Lett. 319, 576). Ionisation from those cores is left out.", "on_G₀W₀'s_levels": "The same sum, on ωB97X-D3(BJ)'s orbitals in that basis, with their binding energies from PySCF's G₀W₀ (density-fitted, by analytic continuation), and with no level moved. Each estimates a band of the photoelectron spectrum, without spin–orbit coupling, though beyond about 20 eV a real band often breaks up into satellites. Levels that DFT puts deeper than 40 eV only keep DFT's energies, and are marked so. A level's make-up is Löwdin's, in the free atoms' orbitals. Each spin has levels of its own, which only roughly stand for the ion's multiplets.", "dipole_and_polarisability": "ωB97M-V without its VV10 term, in PySCF, with all electrons in x2c-TZVPPall and diffuse functions. The polarisability is the electronic part alone, from the dipole in small static fields."}, "checks_against_measurements": ["On 13 measured peak cross sections of main-group molecules (etchants, CO2 and halides of Si, Ga, Ge and Sn), BEB on Hartree–Fock's levels is off by a mean of 1.54 Å² (20.6%), and it misses the limits that were set beforehand (20% in values, 50% in their differences, and 85% of those with the right sign). Its mean signed error is -9.8%, and its largest is 3.71 Å². Its differences between related molecules are 38% off, and 10 of the 11 that are clearly not zero have the right sign. On those 13, BEB on G₀W₀'s levels is off by 22.7%, and misses the limits too. On 7 more (alcohols, oxides of nitrogen and C2H2), which are too few to judge, the two are off by 12.5% and 20.6%, or 16.1% and 19.5% with a rough value for SiMe4.", "The rates, and the cross sections away from the peak, aren't checked.", "On 240 measured photoelectron bands up to 20 eV, of 50 small closed-shell molecules with no metal (matched in order), G₀W₀ is off by a mean of 0.24 eV (1.6%) and at most 1.0 eV, which passes the limit of 3% that was set beforehand. On 58 measured first bands of closed shells, many with heavy atoms, G₀W₀ is off by a mean of 0.15 eV (1.3%) and at most 0.5 eV, which passes the limit of 3% that was set beforehand. Radicals' aren't checked.", "On 16 measured polarisabilities (of hydrides, halides, three metallocenes and OsO4), ωB97M-V is off by a mean of 0.31 Å³ (3.6%), which passes the limit of 6% that was set beforehand, as do its trends. It had no case like this one, so this counts as unchecked."], "vertical_ionisation_energy_eV": {"ωB97M-V": 9.65, "PBE0-D3(BJ)": 9.74, "r²SCAN-D4": 9.67, "B2GP-PLYP-D3(BJ)": 9.59, "CCSD(T)": 9.55}, "Hartree–Fock_orbitals_[binding_eV,kinetic_eV,electrons]": [[10.9, 27.5, 1, "moved to the ionisation energy"], [11.9, 21.0, 2], [12.2, 20.3, 1], [12.3, 29.8, 1], [12.4, 22.7, 1], [12.8, 23.9, 1], [12.9, 37.7, 1], [13.0, 19.8, 1], [13.5, 23.9, 1], [13.7, 38.6, 1], [14.5, 31.0, 1], [16.0, 43.7, 1], [16.3, 32.6, 1], [16.4, 42.2, 1], [16.7, 30.9, 1], [17.0, 46.9, 1], [20.3, 30.4, 1], [21.7, 26.9, 1], [29.1, 13.6, 2], [30.0, 14.3, 2], [36.6, 65.2, 1], [37.5, 68.3, 1], [559.8, 794.5, 2]], "BEB_cross_section_Å²": {"10 eV": 0.0267, "12 eV": 0.199, "15 eV": 1.48, "20 eV": 4.1, "30 eV": 7.68, "50 eV": 10.6, "70 eV": 11.1, "100 eV": 10.7, "200 eV": 8.38, "500 eV": 4.85, "1000 eV": 2.92}, "its_peak": {"eV": 72, "Å²": 11.1}, "BEB_rate_coefficient_for_Maxwellian_electrons_m³_per_s": {"kT = 2 eV": {"value": 2.1e-16, "with_the_methods'_highest_and_lowest_ionisation_energies": [2.1e-16, 2.2e-16]}, "kT = 3 eV": {"value": 2e-15, "with_the_methods'_highest_and_lowest_ionisation_energies": [2e-15, 2e-15]}, "kT = 5 eV": {"value": 1.4e-14, "with_the_methods'_highest_and_lowest_ionisation_energies": [1.4e-14, 1.4e-14]}, "kT = 10 eV": {"value": 7.6e-14, "with_the_methods'_highest_and_lowest_ionisation_energies": [7.6e-14, 7.7e-14]}}, "on_G₀W₀'s_levels": {"G₀W₀_levels_[binding_eV,kinetic_eV,electrons,make-up]": [[9.9, 31.0, 1, "42% Br 4p, 21% P 3p"], [11.2, 24.9, 2, "90% Br 4p"], [11.6, 24.1, 2, "88% Br 4p"], [11.7, 31.8, 1, "66% Br 4p, 31% O 2p"], [12.0, 29.5, 1, "75% Br 4p, 23% O 2p"], [12.0, 36.9, 1, "55% Br 4p, 41% O 2p"], [12.3, 21.3, 1, "90% Br 4p"], [12.5, 23.2, 1, "84% Br 4p"], [12.5, 38.1, 1, "53% Br 4p, 44% O 2p"], [13.8, 32.0, 1, "41% O 2p, 31% P 3p"], [14.5, 40.0, 1, "49% O 2p, 28% P 3p"], [14.6, 47.0, 1, "53% O 2p, 22% Br 4p"], [15.1, 45.0, 1, "54% O 2p, 20% Br 4p"], [15.2, 26.7, 2, "40% Br 4p, 28% P 3p"], [18.5, 27.3, 1, "30% P 3s, 27% Br 4p"], [19.1, 25.8, 1, "34% P 3s, 23% Br 4p"], [25.0, 13.9, 2, "88% Br 4s"], [25.8, 15.9, 2, "75% Br 4s"], [31.3, 65.0, 2, "66% O 2s"], [523.4, 793.8, 2, "100% O 1s", "DFT's"]], "BEB_cross_section_Å²": {"10 eV": 0.00991, "12 eV": 0.298, "15 eV": 1.96, "20 eV": 4.98, "30 eV": 8.95, "50 eV": 12.0, "70 eV": 12.5, "100 eV": 12.0, "200 eV": 9.28, "500 eV": 5.33, "1000 eV": 3.2}, "its_peak": {"eV": 69, "Å²": 12.5}, "BEB_rate_coefficient_for_Maxwellian_electrons_m³_per_s": {"kT = 2 eV": 2.8e-16, "kT = 3 eV": 2.5e-15, "kT = 5 eV": 1.7e-14, "kT = 10 eV": 9e-14}, "agreement": "Its first level, at 9.85 eV, is 2% above ωB97M-V's vertical ionisation energy without its spin–orbit shift. Its peak is 13% above that on Hartree–Fock's levels, and its rate at kT = 3 eV is 27% above theirs."}, "in_ωB97M-V": {"dipole_moment_D": 2.12, "mean_polarisability_Å³": 11.0}, "atoms_in_ωB97X-D3(BJ)_Å": "P 0.000 0.000 0.000; O -0.978 0.585 0.923; Br -0.035 0.842 -2.028; Br 2.093 0.203 0.633", "run_times": ["ωB97X-D3(BJ) relaxations of a neutral species, with its vibrations, and its single points in four functionals and with spin–orbit coupling, and its ions at that structure, its Hartree–Fock orbitals and its dipole in small fields, in PySCF (4 atoms): 414 s on 4 vCPUs (Intel Xeon).", "ωB97X-D3(BJ) single points of a neutral and its cation, with the neutral's Hartree–Fock orbitals and G0W0 levels, in PySCF (4 atoms): 107 s on 4 vCPUs (AMD EPYC)."]}